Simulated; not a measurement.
{"formula": "BeAl2O4", "space_group": "Pnma", "property": "orbital make-up of the electronic states", "method": {"name": "r²SCAN, with Löwdin's projections of the states", "program": "our DFT code", "known_error": "In our tests on 61 crystals, our DFT code and VASP agreed within 0.05 eV on a centre and 1 point on a share nine times in ten, but another choice of orbitals often changes a share by 10 to 60% of itself, and typically moves a centre by 0.1 eV, or by 0.3 for an early metal's d and 0.7 for a metal's p."}, "notes": ["Our DFT code projects the states on free atoms' orbitals, made orthogonal by Löwdin's method, and our own script averages over energy, so counts and shares are approximate.", "A shell's centre is the mean energy of the middle 80% of its filled states, over all its element's atoms, and its marks are the means around their 10% and 90% points. Its count includes its share of the bonds, so a formally empty shell has one too.", "What a shell has below the lowest energy that is counted, as in the 2s bands of N, O and F, is left out, so its count can be short.", "Energies are from the valence-band top, and states are counted down to −12 eV. A shell may have gaps between its marks, so its centre is a mean and needn't be a level. Weight in a distant band can pull a mark far out, and the centre too.", "The shares of the highest filled and the lowest empty state are means over any states that are degenerate with them. Those within 0.3 eV can differ, since a flatter band nearby can outweigh that state.", "The remaining notes are on the crystal's structure and ground state.", "The gap in r²SCAN is typically 20 to 30% too narrow, by our tests."], "caution": "Some of these results are doubtful; see the notes after them.", "values": {"filled_shells": {"Al 3p": {"electrons_per_atom": 0.7, "centre_eV": -3.59, "lower_mark_eV": -5.6, "upper_mark_eV": -1.3}, "O 2p": {"electrons_per_atom": 5.1, "centre_eV": -2.55, "lower_mark_eV": -5.4, "upper_mark_eV": -0.7}}, "shares_within_0.3_eV_of_the_valence_band_top_percent": {"O 2p": 97, "Al 3p": 2, "the rest": 2}, "shares_within_0.3_eV_of_the_conduction_band_bottom_percent": {"Al 3p": 4, "O 2p": 2, "the rest": 94}, "shares_of_the_highest_filled_state_percent": {"O 2p": 97, "Al 3p": 2, "the rest": 1}, "shares_of_the_lowest_empty_state_percent": {"the rest": 99}}, "structure": {"cell": {"a": 9.403, "b": 5.473, "c": 4.422}, "sites": [["Be", "4c", 0.0925, 0.25, 0.4328], ["Al", "4a", 0, 0, 0], ["Al", "4c", 0.2726, 0.25, 0.9948], ["O", "4c", 0.0903, 0.25, 0.7868], ["O", "4c", 0.4333, 0.25, 0.2411], ["O", "8d", 0.1632, 0.0157, 0.2568]], "relaxed_in": "r²SCAN", "starting_structure": "a measured one from the Crystallography Open Database"}, "ground_state": {"method": "r²SCAN", "program": "our DFT code", "energy_above_hull_meV_per_atom": 0, "magnetic_order": "none"}, "notes_on_the_results": {"notes": ["The rest of the states lies in shells that aren't named, such as most elements' outer s, or in no orbital, as between the atoms. At the conduction-band bottom it is so large that the named shells are a poor description.", "The remaining notes are on the crystal's structure and ground state.", "An estimate puts this formula's other structure higher. It rests on a stored DFT result in ABINIT's r²SCAN, shifted by a fit to the scale of our DFT code's r²SCAN. Only the shift depends on a structure that a learned potential relaxed."]}, "run_times": {"this_property": ["Our DFT code, r²SCAN single point with density of states (28 atoms, 90 k-points, 780-point k-mesh for the density of states): 20 s on 16 vCPUs (AMD EPYC)."]}}